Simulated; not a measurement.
{"series": "ZnS with n Ca on cation sites, in a cell of 48 formula units, stress-free", "what_changes": "the number n", "about": "These values are gathered from the members' own records, and the series may have further members that aren't given here. A pair of members is compared in the methods that have both. The methods disagree on it if two put it in opposite orders, each by more than any stated margin, and it's otherwise too close to tell if one is within that margin. Signs are counted likewise. A percentage is null where the mean size is within the margin. Agreement between methods doesn't show that they're right.", "quantities": [{"quantity": "the rock salt phase's energy over the wurtzite phase's, in meV per formula unit", "methods_and_checks": ["DFT, from structures that the learned potential PET-MAD proposed. Each semilocal functional has its own relaxations, and any other method is a single point on those of r²SCAN+rVV10. Rock salt's cations are always quasi-random. The nearest checks against measurements follow, for r²SCAN+rVV10. The dopant's share past which rock salt is lower than wurtzite, against where it first appears in films: 33% off on 4 values (mark 25%). This missed our marks. It's 49% against 35 to 40% in AlScN, 37% against 58% in ZnMgO, and 19% against 30% in AlCrN."], "members": [{"member": "n = 0 (Zn48S48)", "note": "No value, as the rock salt phase distorted past our own limit of 0.40 Å rms."}, {"member": "n = 2 (Zn46Ca2S48)", "note": "No value, as the rock salt phase distorted past our own limit of 0.40 Å rms."}, {"member": "n = 4 (Zn44Ca4S48)", "note": "No value, as the rock salt phase distorted past our own limit of 0.40 Å rms."}, {"member": "n = 8 (Zn40Ca8S48)", "note": "No value, as the rock salt phase distorted past our own limit of 0.40 Å rms."}, {"member": "n = 12 (Zn36Ca12S48)", "note": "Its own record lists a doubt. In r²SCAN, the rock salt phase distorted past our own limit of 0.40 Å rms. In PBEsol, the rock salt phase distorted past our own limit of 0.40 Å rms.", "r²SCAN+rVV10": 230.5, "LDA": 222.4, "HSE06": 290.3}, {"member": "n = 16 (Zn32Ca16S48)", "note": "Its own record lists a doubt. In r²SCAN, the rock salt phase distorted past our own limit of 0.40 Å rms.", "r²SCAN+rVV10": 138.3, "PBEsol": 145.1, "LDA": 134.1, "HSE06": 198.9}, {"member": "n = 20 (Zn28Ca20S48)", "note": "Its own record lists a doubt. In r²SCAN, the rock salt phase distorted past our own limit of 0.40 Å rms. In PBEsol, the rock salt phase distorted past our own limit of 0.40 Å rms.", "r²SCAN+rVV10": 40.1, "LDA": 36.8, "HSE06": 105.9}, {"member": "n = 24 (Zn24Ca24S48)", "note": "No value, as the wurtzite phase stayed polar, but distorted past our own limit of 0.40 Å rms."}], "agreement": {"margin": 2.0, "all methods": {"on_each_member's_sign": {"agree": 3, "disagree": 0}, "on_each_pair's_order": {"agree": 3, "disagree": 0}}, "LDA against r²SCAN+rVV10": {"on_each_member's_sign": {"agree": 3, "disagree": 0}, "on_each_pair's_order": {"agree": 3, "disagree": 0}, "mean_difference": -5.2, "mean_absolute_difference_as_percent_of_the_mean_size": 3.8, "mean_absolute_difference_in_changes_between_members_as_percent_of_their_mean_size": 2.5}, "HSE06 against r²SCAN+rVV10": {"on_each_member's_sign": {"agree": 3, "disagree": 0}, "on_each_pair's_order": {"agree": 3, "disagree": 0}, "mean_difference": 62.1, "mean_absolute_difference_as_percent_of_the_mean_size": 45.5, "mean_absolute_difference_in_changes_between_members_as_percent_of_their_mean_size": 3.2}}}, {"quantity": "the wurtzite phase's gap, in eV", "methods_and_checks": ["DFT, from structures that the learned potential PET-MAD proposed. Each semilocal functional has its own relaxations, and any other method is a single point on those of r²SCAN+rVV10. The gap counts a defect's level. The nearest checks against measurements follow. The HSE06 gap, against AlScN, AlBN, AlYN and ZnMgO films: 12% off on 13 values (mark 10%); the changes are 39% off; 7 of 8 go the right way. This missed our marks."], "members": [{"member": "n = 0 (Zn48S48)", "r²SCAN+rVV10": 2.78, "r²SCAN": 2.78, "PBEsol": 2.16, "LDA": 2.19, "HSE06": 3.5, "G₀W₀@r²SCAN": 3.9}, {"member": "n = 2 (Zn46Ca2S48)", "r²SCAN+rVV10": 2.78, "r²SCAN": 2.78, "PBEsol": 2.17, "LDA": 2.2, "HSE06": 3.49}, {"member": "n = 4 (Zn44Ca4S48)", "r²SCAN+rVV10": 2.77, "r²SCAN": 2.78, "PBEsol": 2.18, "LDA": 2.2, "HSE06": 3.48}, {"member": "n = 8 (Zn40Ca8S48)", "r²SCAN+rVV10": 2.76, "r²SCAN": 2.78, "PBEsol": 2.2, "LDA": 2.21, "HSE06": 3.46}, {"member": "n = 12 (Zn36Ca12S48)", "r²SCAN+rVV10": 2.77, "r²SCAN": 2.79, "PBEsol": 2.22, "LDA": 2.23, "HSE06": 3.45}, {"member": "n = 16 (Zn32Ca16S48)", "r²SCAN+rVV10": 2.68, "r²SCAN": 2.77, "PBEsol": 2.17, "LDA": 2.11, "HSE06": 3.35}, {"member": "n = 20 (Zn28Ca20S48)", "r²SCAN+rVV10": 2.68, "r²SCAN": 2.72, "PBEsol": 2.16, "LDA": 2.11, "HSE06": 3.34}, {"member": "n = 24 (Zn24Ca24S48)", "note": "No value, as the wurtzite phase stayed polar, but distorted past our own limit of 0.40 Å rms."}], "agreement": {"margin": 0.03, "all methods": {"on_each_member's_sign": {"agree": 7, "disagree": 0}, "on_each_pair's_order": {"agree": 2, "disagree": 3, "too_close_to_tell": 16}}, "r²SCAN against r²SCAN+rVV10": {"on_each_member's_sign": {"agree": 7, "disagree": 0}, "on_each_pair's_order": {"agree": 5, "disagree": 0, "too_close_to_tell": 16}, "mean_difference": 0.0257, "mean_absolute_difference_as_percent_of_the_mean_size": 0.9, "mean_absolute_difference_in_changes_between_members_as_percent_of_their_mean_size": 70.6}, "PBEsol against r²SCAN+rVV10": {"on_each_member's_sign": {"agree": 7, "disagree": 0}, "on_each_pair's_order": {"agree": 3, "disagree": 0, "too_close_to_tell": 18}, "mean_difference": -0.566, "mean_absolute_difference_as_percent_of_the_mean_size": 20.6, "mean_absolute_difference_in_changes_between_members_as_percent_of_their_mean_size": 107.8}, "LDA against r²SCAN+rVV10": {"on_each_member's_sign": {"agree": 7, "disagree": 0}, "on_each_pair's_order": {"agree": 10, "disagree": 0, "too_close_to_tell": 11}, "mean_difference": -0.567, "mean_absolute_difference_as_percent_of_the_mean_size": 20.7, "mean_absolute_difference_in_changes_between_members_as_percent_of_their_mean_size": 41.2}, "HSE06 against r²SCAN+rVV10": {"on_each_member's_sign": {"agree": 7, "disagree": 0}, "on_each_pair's_order": {"agree": 10, "disagree": 0, "too_close_to_tell": 11}, "mean_difference": 0.693, "mean_absolute_difference_as_percent_of_the_mean_size": 25.2, "mean_absolute_difference_in_changes_between_members_as_percent_of_their_mean_size": 56.9}}}, {"quantity": "the barrier to uniform reversal by the layered hexagonal structure, in meV per formula unit", "methods_and_checks": ["DFT, from structures that the learned potential PET-MAD proposed. Each semilocal functional has its own relaxations, and any other method is a single point on those of r²SCAN+rVV10. A barrier is its top over the starting state, so it leaves out the larger climb from any lower structure on the way. Barriers have no measured values. The nearest checks against measurements follow, for r²SCAN+rVV10. The steepest slope of a uniform reversal's energy against its polarisation, in stress-free cells, against alloy films' coercive fields: 4.0 times as large on 9 values (mark 50%). This missed our marks. In clamped AlScN it's 6 times. Films switch by nuclei and moving walls. That slope's relative changes, against those of coercive fields: the changes are 39% off; 12 of 14 go the right way. This met our marks."], "members": [{"member": "n = 0 (Zn48S48)", "r²SCAN+rVV10": 349.7, "r²SCAN": 348.9, "PBEsol": 341.2, "LDA": 361.6, "HSE06": 335.1, "RPA@r²SCAN": 323.7}, {"member": "n = 2 (Zn46Ca2S48)", "r²SCAN+rVV10": 317.8, "r²SCAN": 316.5, "PBEsol": 310.0, "LDA": 326.7, "HSE06": 307.6}, {"member": "n = 4 (Zn44Ca4S48)", "r²SCAN+rVV10": 288.6, "r²SCAN": 288.4, "PBEsol": 280.6, "LDA": 294.6, "HSE06": 281.0}, {"member": "n = 8 (Zn40Ca8S48)", "r²SCAN+rVV10": 238.6, "r²SCAN": 241.5, "PBEsol": 230.0, "LDA": 239.0, "HSE06": 235.6}, {"member": "n = 12 (Zn36Ca12S48)", "r²SCAN+rVV10": 199.4, "r²SCAN": 202.3, "PBEsol": 190.3, "LDA": 197.7, "HSE06": 192.9}, {"member": "n = 16 (Zn32Ca16S48)", "r²SCAN+rVV10": 151.2, "r²SCAN": 154.2, "PBEsol": 143.2, "LDA": 149.9, "HSE06": 143.4}, {"member": "n = 20 (Zn28Ca20S48)", "note": "No value, as the reversed state stayed reversed, but distorted past our own limit of 0.40 Å rms."}, {"member": "n = 24 (Zn24Ca24S48)", "note": "No value, as the wurtzite phase stayed polar, but distorted past our own limit of 0.40 Å rms."}], "agreement": {"margin": 2.0, "all methods": {"on_each_member's_sign": {"agree": 6, "disagree": 0}, "on_each_pair's_order": {"agree": 15, "disagree": 0}}, "r²SCAN against r²SCAN+rVV10": {"on_each_member's_sign": {"agree": 6, "disagree": 0}, "on_each_pair's_order": {"agree": 15, "disagree": 0}, "mean_difference": 1.08, "mean_absolute_difference_as_percent_of_the_mean_size": 0.7, "mean_absolute_difference_in_changes_between_members_as_percent_of_their_mean_size": 2.6}, "PBEsol against r²SCAN+rVV10": {"on_each_member's_sign": {"agree": 6, "disagree": 0}, "on_each_pair's_order": {"agree": 15, "disagree": 0}, "mean_difference": -8.33, "mean_absolute_difference_as_percent_of_the_mean_size": 3.2, "mean_absolute_difference_in_changes_between_members_as_percent_of_their_mean_size": 0.6}, "LDA against r²SCAN+rVV10": {"on_each_member's_sign": {"agree": 6, "disagree": 0}, "on_each_pair's_order": {"agree": 15, "disagree": 0}, "mean_difference": 4.03, "mean_absolute_difference_as_percent_of_the_mean_size": 2.0, "mean_absolute_difference_in_changes_between_members_as_percent_of_their_mean_size": 7.5}, "HSE06 against r²SCAN+rVV10": {"on_each_member's_sign": {"agree": 6, "disagree": 0}, "on_each_pair's_order": {"agree": 15, "disagree": 0}, "mean_difference": -8.28, "mean_absolute_difference_as_percent_of_the_mean_size": 3.2, "mean_absolute_difference_in_changes_between_members_as_percent_of_their_mean_size": 5.0}}}, {"quantity": "the barrier on the lowest free path found, in meV per formula unit", "methods_and_checks": ["DFT, from structures that the learned potential PET-MAD proposed. Each semilocal functional has its own relaxations, and any other method is a single point on those of r²SCAN+rVV10. A barrier is its top over the starting state, so it leaves out the larger climb from any lower structure on the way. On a free path the rows of atoms needn't reverse in step, so its barrier depends on the cell's size. The main method is r²SCAN+rVV10. The other methods have only the saddle that is highest in the main one. Barriers have no measured values. The nearest checks against measurements follow, for r²SCAN+rVV10. The steepest slope of a uniform reversal's energy against its polarisation, in stress-free cells, against alloy films' coercive fields: 4.0 times as large on 9 values (mark 50%). This missed our marks. In clamped AlScN it's 6 times. Films switch by nuclei and moving walls. That slope's relative changes, against those of coercive fields: the changes are 39% off; 12 of 14 go the right way. This met our marks."]}, {"quantity": "the polarisation that reverses by the layered hexagonal structure, in μC/cm²", "methods_and_checks": ["DFT, from structures that the learned potential PET-MAD proposed. Each semilocal functional has its own relaxations, and any other method is a single point on those of r²SCAN+rVV10. The nearest checks against measurements follow, for r²SCAN+rVV10. The polarisation, against the remanent one of AlScN, AlBN, AlYN, AlGdN, GaScN and ZnMgO films: 7% off on 15 values (mark 10%); the changes are 37% off; 6 of 6 go the right way. This met our marks."], "members": [{"member": "n = 0 (Zn48S48)", "r²SCAN+rVV10": 64.2, "r²SCAN": 63.5, "PBEsol": 64.4, "LDA": 66.1}, {"member": "n = 2 (Zn46Ca2S48)", "r²SCAN+rVV10": 62.9, "r²SCAN": 62.3, "PBEsol": 63.2, "LDA": 64.8}, {"member": "n = 4 (Zn44Ca4S48)", "r²SCAN+rVV10": 60.6, "r²SCAN": 60.2, "PBEsol": 61.1, "LDA": 62.5}, {"member": "n = 8 (Zn40Ca8S48)", "r²SCAN+rVV10": 56.7, "r²SCAN": 56.9, "PBEsol": 57.6, "LDA": 58.3}, {"member": "n = 12 (Zn36Ca12S48)", "r²SCAN+rVV10": 53.7, "r²SCAN": 53.2, "PBEsol": 54.5, "LDA": 55.9}, {"member": "n = 16 (Zn32Ca16S48)", "r²SCAN+rVV10": 50.0, "r²SCAN": 49.3, "PBEsol": 50.7, "LDA": 53.3}, {"member": "n = 20 (Zn28Ca20S48)", "note": "No value, as the reversed state stayed reversed, but distorted past our own limit of 0.40 Å rms."}, {"member": "n = 24 (Zn24Ca24S48)", "note": "No value, as the wurtzite phase stayed polar, but distorted past our own limit of 0.40 Å rms."}], "agreement": {"margin": 0.3, "all methods": {"on_each_member's_sign": {"agree": 6, "disagree": 0}, "on_each_pair's_order": {"agree": 15, "disagree": 0}}, "r²SCAN against r²SCAN+rVV10": {"on_each_member's_sign": {"agree": 6, "disagree": 0}, "on_each_pair's_order": {"agree": 15, "disagree": 0}, "mean_difference": -0.45, "mean_absolute_difference_as_percent_of_the_mean_size": 0.9, "mean_absolute_difference_in_changes_between_members_as_percent_of_their_mean_size": 5.4}, "PBEsol against r²SCAN+rVV10": {"on_each_member's_sign": {"agree": 6, "disagree": 0}, "on_each_pair's_order": {"agree": 15, "disagree": 0}, "mean_difference": 0.567, "mean_absolute_difference_as_percent_of_the_mean_size": 1.0, "mean_absolute_difference_in_changes_between_members_as_percent_of_their_mean_size": 5.1}, "LDA against r²SCAN+rVV10": {"on_each_member's_sign": {"agree": 6, "disagree": 0}, "on_each_pair's_order": {"agree": 15, "disagree": 0}, "mean_difference": 2.13, "mean_absolute_difference_as_percent_of_the_mean_size": 3.7, "mean_absolute_difference_in_changes_between_members_as_percent_of_their_mean_size": 9.2}}}]}